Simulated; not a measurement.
{"material": "amorphous Al₆₄Y₁₈Si₁₁Ti₇ oxide", "family": "amorphous high-κ oxides", "design": {"base": "Al", "second": "Si", "second_percent": 11, "third": "Ti", "third_percent": 7, "fourth": "Y", "fourth_percent": 18, "nitrogen": 0}, "nominal_atomic_percent": {"Al": 24.71, "O": 61.39, "Si": 4.25, "Ti": 2.7, "Y": 6.95}, "method": "One cell of this glass, which learned potentials quenched from the melt and DFT then relaxed. One cell's values scatter about the glass's. Springs kept the hot anions from pairing. So fast a quench leaves more disorder than a real glass has, and the composition may really crystallise or unmix. VASP then calculated the cells in r²SCAN+rVV10 at one k-point, without spin. A cell counts as relaxed if no force is over 0.15 eV/Å. A learned potential proposes how the ions follow a strain or a field, and directions in which it slides are pinned. That can leave one cell's modulus a fifth too high. The moduli are Voigt's averages, an upper bound. Neighbours are counted within 1.32 times the cation's usual distance to its three nearest anions, and their means are over the cations. The mean bond length averages each kind of bond's median. The formation energy is from the elements' crystals and molecules, whose runs had their own cutoff and k-meshes, with no correction. The electrons' responses are plain r²SCAN's. The spectrum is of independent electrons on a finer mesh, with the empty bands raised by HSE06's shift. Tauc's line is fitted where α is 30,000 to 100,000 per cm, and no gap is given where it ends well below the cells' lowest transitions. The index is at 633 nm, from ε∞ in a finite field, with that spectrum's dispersion.", "check_against_measurements": {"summary": "Against measurements on dense films and bulk glasses of oxides and oxynitrides, this method's mean error, and its root-mean-square error in a change, were: density 1% low and 5% (45 cases); Young's modulus 18% low and 21% (29 cases); index 1% high and 3% (34 cases); dielectric constant κ 3% low and 37% (76 cases); Tauc gap 13% low and 23% (31 cases, and 1 with no value). Over amorphous materials of all sorts, they were 1% high and 2% for 50 bond lengths, and 1% high and 13% for 53 coordination numbers. No formation energy or thermal conductivity was compared.", "properties": {"density": {"bar": "met", "least_change_taken_as_resolved": "12%"}, "Young's modulus": {"bar": "missed, with an error in a change of 21% (23% among films), against a bar of 11% and 64% for predicting no change", "least_change_taken_as_resolved": "26%"}, "refractive index": {"bar": "missed, with an error in a change of 4.1% among films, against a bar of 3.5% and 19% for predicting no change", "least_change_taken_as_resolved": "7%"}, "dielectric constant κ": {"bar": "missed, with an error in a change of 37% (45% among films), against a bar of 15% and 90% for predicting no change", "least_change_taken_as_resolved": "57%"}, "Tauc gap": {"bar": "missed, with an error in a change of 23%, against a bar of 9% and 39% for predicting no change", "least_change_taken_as_resolved": "26%"}, "mean bond length": {"bar": "missed, with an error in a change of 2.7% among films, against a bar of 2% and 22% for predicting no change", "least_change_taken_as_resolved": "4%"}, "mean coordination number": {"bar": "missed, with an error in a change of 13% (15% among films), against a bar of 10% and 69% for predicting no change", "least_change_taken_as_resolved": "17%"}}}, "atoms_in_the_cell": {"Al": 25, "O": 62, "Si": 4, "Ti": 3, "Y": 7}, "density_g_per_cm3": 3.626, "youngs_modulus_gpa": 141.848, "mean_coordination": 5.051, "mean_bond_length_angstrom": 1.939, "formation_energy_ev_per_atom": -3.336, "static_dielectric_constant": 10.794, "refractive_index": 1.776, "tauc_gap_ev": 4.24, "bulk_modulus_gpa": 114.594, "shear_modulus_gpa": 54.823, "electronic_dielectric_constant": 3.088, "hse06_gap_between_levels_at_gamma_ev": 4.436, "failures": [], "structure_from_the_learned_potential": {"cubic_cell_side_angstrom": 10.537, "positions_angstrom": {"Al": [[1.736, 2.971, 2.51], [4.797, 6.375, 4.472], [6.561, 4.774, 2.212], [4.657, 1.629, 3.306], [4.27, 9.782, 10.517], [10.137, 1.313, 3.479], [9.686, 8.559, 9.691], [4.579, 2.113, 6.395], [9.356, 0.33, 0.27], [4.006, 4.915, 7.506], [4.192, 9.618, 5.26], [6.059, 3.251, 8.543], [4.338, 7.18, 9.652], [10.493, 3.835, 4.704], [8.25, 3.421, 10.332], [0.314, 2.697, 10.273], [9.498, 9.263, 6.659], [6.762, 4.047, 5.504], [1.739, 0.362, 5.512], [1.003, 5.802, 6.945], [9.604, 4.483, 2.069], [5.225, 9.176, 2.858], [8.551, 9.745, 2.601], [1.489, 2.878, 7.351], [3.212, 3.97, 5.005]], "O": [[3.538, 8.706, 9.327], [5.07, 4.508, 1.308], [6.088, 6.814, 5.744], [8.503, 9.941, 9.48], [0.475, 10.349, 10.301], [6.249, 4.973, 3.983], [5.013, 9.087, 6.753], [9.053, 8.768, 1.083], [9.707, 2.201, 5.108], [8.808, 7.752, 6.186], [3.779, 5.485, 5.645], [3.127, 3.247, 6.711], [3.189, 1.91, 2.425], [9.998, 4.203, 0.188], [8.507, 0.443, 3.959], [5.585, 3.962, 6.844], [8.477, 7.149, 9.937], [9.309, 1.953, 10.042], [1.75, 3.814, 4.102], [9.439, 4.957, 3.824], [0.145, 9.796, 5.478], [5.697, 7.728, 0.09], [5.051, 0.05, 3.951], [3.152, 0.583, 10.189], [10.463, 8.91, 8.085], [10.399, 6.015, 8.24], [0.122, 5.953, 1.807], [3.343, 6.289, 0.253], [2.454, 4.302, 1.392], [6.7, 2.347, 10.135], [7.885, 0.603, 1.316], [6.922, 8.068, 7.985], [6.913, 8.931, 2.421], [7.542, 4.251, 8.92], [7.086, 2.296, 5.347], [8.108, 4.982, 6.051], [9.58, 8.227, 3.464], [1.469, 8.435, 2.708], [3.572, 0.686, 5.966], [1.369, 2.106, 0.946], [7.933, 3.868, 1.553], [0.953, 6.817, 5.49], [3.989, 9.501, 1.662], [8.349, 0.204, 6.583], [5.581, 1.753, 1.818], [2.447, 9.231, 5.164], [1.265, 1.144, 7.093], [0.608, 7.768, 10.501], [2.402, 5.619, 8.012], [4.686, 8.143, 4.16], [4.457, 3.907, 9.051], [5.838, 10.514, 10.298], [1.473, 3.168, 9.076], [4.538, 2.812, 4.628], [7.374, 6.346, 2.032], [5.636, 1.621, 7.75], [10.414, 2.975, 2.764], [4.846, 6.563, 8.039], [0.601, 4.115, 6.386], [3.816, 5.955, 3.034], [1.307, 1.003, 3.899], [10.123, 0.211, 2.086]], "Si": [[6.523, 1.146, 0.689], [5.689, 7.643, 7.061], [3.699, 5.373, 1.571], [8.332, 1.299, 5.349]], "Ti": [[7.362, 7.664, 0.798], [0.876, 8.319, 4.549], [0.057, 7.712, 1.786]], "Y": [[1.754, 10.042, 8.661], [6.782, 10.279, 8.219], [1.119, 5.68, 10.001], [3.583, 2.678, 0.143], [8.163, 6.621, 4.492], [1.878, 0.037, 1.711], [8.303, 6.151, 7.893]]}}, "structure_relaxed_by_dft": {"cubic_cell_side_angstrom": 10.523, "positions_angstrom": {"Al": [[1.732, 2.936, 2.506], [4.786, 6.374, 4.48], [6.557, 4.76, 2.21], [4.649, 1.636, 3.3], [4.268, 9.735, 10.497], [10.132, 1.301, 3.466], [9.713, 8.574, 9.688], [4.559, 2.125, 6.38], [9.349, 0.338, 0.263], [4.008, 4.921, 7.498], [4.169, 9.607, 5.262], [6.047, 3.263, 8.531], [4.326, 7.138, 9.641], [10.482, 3.835, 4.701], [8.238, 3.423, 10.311], [0.318, 2.706, 10.247], [9.486, 9.27, 6.651], [6.754, 4.054, 5.5], [1.73, 0.368, 5.497], [1.007, 5.802, 6.949], [9.593, 4.464, 2.066], [5.212, 9.158, 2.858], [8.535, 9.736, 2.59], [1.49, 2.876, 7.338], [3.21, 3.998, 4.985]], "O": [[3.529, 8.664, 9.306], [5.065, 4.511, 1.307], [6.093, 6.825, 5.731], [8.489, 9.925, 9.468], [0.457, 10.287, 10.266], [6.243, 4.974, 3.98], [4.992, 9.081, 6.747], [9.043, 8.744, 1.092], [9.712, 2.194, 5.099], [8.806, 7.764, 6.161], [3.774, 5.498, 5.664], [3.118, 3.262, 6.696], [3.197, 1.896, 2.392], [9.984, 4.202, 0.19], [8.499, 0.443, 3.95], [5.577, 3.966, 6.833], [8.483, 7.153, 9.926], [9.303, 1.956, 10.016], [1.744, 3.793, 4.098], [9.42, 4.943, 3.813], [0.128, 9.81, 5.452], [5.683, 7.722, 0.081], [5.027, 0.048, 3.945], [3.135, 0.547, 10.164], [10.463, 8.89, 8.061], [10.387, 6.002, 8.244], [0.135, 5.928, 1.826], [3.33, 6.288, 0.287], [2.437, 4.276, 1.39], [6.702, 2.338, 10.11], [7.878, 0.592, 1.31], [6.926, 8.083, 7.973], [6.902, 8.91, 2.432], [7.529, 4.261, 8.908], [7.084, 2.309, 5.328], [8.107, 4.984, 6.043], [9.562, 8.226, 3.463], [1.467, 8.416, 2.736], [3.555, 0.696, 5.953], [1.353, 2.079, 0.93], [7.925, 3.85, 1.55], [0.948, 6.795, 5.484], [3.976, 9.472, 1.659], [8.339, 0.215, 6.58], [5.607, 1.772, 1.843], [2.424, 9.209, 5.206], [1.257, 1.147, 7.078], [0.615, 7.748, 10.512], [2.414, 5.649, 8.014], [4.652, 8.13, 4.153], [4.45, 3.922, 9.044], [5.817, 10.508, 10.298], [1.493, 3.178, 9.064], [4.519, 2.821, 4.617], [7.38, 6.33, 2.011], [5.612, 1.632, 7.739], [10.402, 2.962, 2.754], [4.868, 6.546, 8.032], [0.603, 4.116, 6.386], [3.782, 5.892, 3.073], [1.318, 0.993, 3.868], [10.108, 0.201, 2.073]], "Si": [[6.514, 1.153, 0.694], [5.687, 7.644, 7.058], [3.68, 5.346, 1.588], [8.326, 1.304, 5.34]], "Ti": [[7.363, 7.658, 0.78], [0.855, 8.307, 4.556], [0.057, 7.684, 1.799]], "Y": [[1.775, 10.009, 8.621], [6.766, 10.284, 8.217], [1.134, 5.677, 9.998], [3.549, 2.653, 0.113], [8.155, 6.624, 4.477], [1.872, 0.01, 1.681], [8.294, 6.158, 7.875]]}}, "run_times": ["melt and quench on the learned potential PET-MAD-S 1.6 (with VASP's single points, to correct its pressure), 6 runs (101 atoms): 3,012 to 7,592 s each on 4 vCPUs (AMD EPYC, Intel Xeon).", "r²SCAN+rVV10 relaxation in VASP, 6 runs (101 atoms): 263 to 1,349 s each on 16 vCPUs (AMD EPYC, Intel Xeon).", "r²SCAN response to a field in VASP, 4 runs (101 atoms): 746 to 1,337 s each on 16 vCPUs (AMD EPYC, Intel Xeon).", "r²SCAN+rVV10 force constants in VASP, 4 runs (101 atoms): 400 to 896 s each on 16 vCPUs (AMD EPYC, Intel Xeon).", "r²SCAN+rVV10 elastic constants in VASP, 6 runs (101 atoms): 685 to 1,160 s each on 16 vCPUs (AMD EPYC).", "HSE06 levels in VASP, 4 runs (101 atoms): 110 to 180 s each on 16 vCPUs (AMD EPYC, Intel Xeon).", "r²SCAN optical spectrum in VASP, 4 runs (101 atoms): 533 to 979 s each on 16 vCPUs (AMD EPYC)."]}